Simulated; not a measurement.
{"formula": "C24H18CuN2O8", "space_group": "P-1", "property": "surface energy and band edges", "of": {"face": "(1 0 1)", "terminations": ["Cu, with C5O2NH4 at 1.16 Å beneath it as cut", "C5O2NH4, with C3OH at 0.27 Å beneath it as cut"]}, "method": {"name": "r²SCAN+rVV10 on a slab", "program": "dft"}, "notes": ["The slab's two sides differ, so its energy and stress are their means, and any pair of numbers is in the order of the terminations.", "The slab is bare and stoichiometric. A learned potential (PET-OMat) chose its cut.", "The remaining notes are on the crystal's structure and ground state.", "r²SCAN binds monovalent Cu in oxides too weakly against divalent Cu and the metal, by about 0.1 eV for each Cu atom in our test against measurement. So it makes Cu₂O unstable against CuO and Cu, though the real one is stable.", "Without a U, the gap in r²SCAN+rVV10 of a compound with moments on an open d shell can be several times too narrow.", "r²SCAN+rVV10 can choose the wrong magnetic order, or give one to a crystal that really has none."], "caution": "Some of these results are doubtful; see the notes after them.", "values": {"mean_surface_energy_J_per_m2": null, "ionisation_energy_eV": null, "electron_affinity_eV": null}, "structure": {"cell": {"a": 6.457, "b": 8.094, "c": 10.942, "alpha": 83.37, "beta": 77.25, "gamma": 76.56}, "sites": [["N", "2i", 0.042, 0.9871, 0.1739], ["H", "2i", 0.0294, 0.2509, 0.7891], ["H", "2i", 0.074, 0.2505, 0.5604], ["H", "2i", 0.097, 0.2422, 0.3777], ["H", "2i", 0.1197, 0.2227, 0.1526], ["H", "2i", 0.2476, 0.4496, 1.0032], ["H", "2i", 0.387, 0.0305, 0.8925], ["H", "2i", 0.387, 0.6226, 0.4413], ["H", "2i", 0.4757, 0.2225, 0.3169], ["H", "2i", 0.4839, 0.87, 0.3043], ["Cu", "1a", 0, 0, 0], ["C", "2i", 0.0078, 0.9972, 0.4319], ["C", "2i", 0.0068, 0.1434, 0.747], ["C", "2i", 0.0286, 0.1421, 0.6186], ["C", "2i", 0.063, 0.1307, 0.3472], ["C", "2i", 0.0781, 0.1214, 0.2204], ["C", "2i", 0.3307, 0.4316, 0.9067], ["C", "2i", 0.3309, 0.7424, 0.88], ["C", "2i", 0.3823, 0.2718, 0.8599], ["C", "2i", 0.3892, 0.5714, 0.8308], ["C", "2i", 0.4626, 0.6083, 0.3433], ["C", "2i", 0.4815, 0.2539, 0.7333], ["C", "2i", 0.502, 0.4494, 0.2951], ["O", "2i", 0.1836, 0.7696, 0.9782], ["O", "2i", 0.3329, 0.1369, 0.9378], ["O", "2i", 0.4246, 0.8567, 0.8183], ["O", "2i", 0.4391, 0.319, 0.3722]], "relaxed_in": "r²SCAN+rVV10", "starting_structure": "a measured one from the Crystallography Open Database", "slab": {"atoms": 159, "thickness_A": 17.6, "surface_cell": {"a": 8.09, "b": 11.41, "gamma": 91.2}}}, "ground_state": {"method": "r²SCAN+rVV10", "program": "dft", "energy_above_hull_meV_per_atom": 224, "magnetic_order": "ferromagnetic", "kind_of_order_is_decided_in_this_method": false}, "notes_on_the_results": {"notes": ["As cut, the slab has an electric field inside, from a polar cut or from charge that passes between its sides, and it wasn't relaxed. Another termination of this face needn't have one. Such a field tilts a slab's levels, and makes its energy depend on its thickness. So its figures are unreliable, and none is given as a value.", "The cut breaks 1.1 Cu–O (1.97 Å) and 1.1 N–Cu (1.97 Å) bonds per nm², besides 1.1 Cu–O (2.57 Å) contacts, for the two new faces together.", "The remaining notes are on the crystal's structure and ground state.", "The magnetic order is undecided, since the lowest states are too close to rank with confidence."], "on_the_method": {"known_error": "None applies, since it gives no value."}}, "run_times": {"this_property": ["The learned potential PET-OMat, first guess at the structure, which DFT may not use (53 atoms): 40 s on 4 vCPUs (Intel Xeon).", "The learned potential PET-OMat, screening and relaxations of candidate slabs, 5 runs: from 9 s (at most 96 atoms) to 31 min (at most 200 atoms, 12 faces) on 16 vCPUs (AMD EPYC), summing to 49 min.", "r²SCAN+rVV10 relaxation in a fixed cell, 7 runs (spin-polarised, cell with vacuum): from 59 s (53 atoms, 6 k-points, 13 steps) to 8.9 min (106 atoms, 12 k-points, 16 steps) on 16 vCPUs, summing to 26 min.", "r²SCAN+rVV10 single point, 18 runs (spin-polarised): from 14 s (53 atoms, 24 k-points) to 8.0 min (159 atoms, 35 k-points, cell with vacuum) on 16 vCPUs, summing to 34 min.", "r²SCAN+rVV10 single point with band energies, 4 runs (spin-polarised): from 9 s (53 atoms, 18 k-points, bands at 1 k-point) to 3.1 min (159 atoms, 12 k-points, bands at 17 k-points, cell with vacuum) on 16 vCPUs (AMD EPYC), summing to 7.3 min.", "HSE06 single point with band energies (53 atoms, 18 k-points, bands at 2 k-points, spin-polarised): 80 s on 32 vCPUs (Intel Xeon).", "HSE06 single point, 2 runs (106 atoms, 4 k-points, spin-polarised, cell with vacuum): 2.6 to 3.9 min each on 16 vCPUs (AMD EPYC).", "Together these used 33 vCPU-hours.", "These runs were for 4 cuts of its faces together."]}}